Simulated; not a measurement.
{"formula": "SrLaCuSi3", "space_group": "Fmmm", "property": "plasma frequency and Fermi velocity", "method": {"name": "r²SCAN", "program": "The DFT code and BoltzTraP2 26.3.1", "known_error": "In our tests on 28 metals, its plasma frequencies missed the measured ones by 13% in the median and were mostly too high, most of all in the magnets Fe and FeSn, at 1.7 and 2.6 times the measured."}, "notes": ["BoltzTraP2 interpolated the bands from 381 irreducible k-points. The sums over the Fermi surface are at 300 K, without spin–orbit coupling. The plasma frequency is Drude's, unscreened. All electrons are taken to have one mean free path λ, which isn't calculated. Correlations that make electrons heavier are left out."], "values": {"plasma_frequency_eV": 2.63, "rms_fermi_velocity_1e5_m_per_s": 3.79, "resistivity_times_mean_free_path_1e-16_ohm_m2": 28.4, "lowest_plasma_frequency_eV": 1.99, "highest_plasma_frequency_eV": 3.32, "resistivity_times_mean_free_path_along_best_axis_1e-16_ohm_m2": 18.6, "resistivity_times_mean_free_path_along_worst_axis_1e-16_ohm_m2": 45.1}, "structure": {"cell": {"a": 8.2, "b": 9.099, "c": 14.149}, "sites": [["Sr", "8h", 0, 0.2458, 0], ["La", "8f", 0.25, 0.25, 0.25], ["Cu", "8i", 0, 0, 0.334], ["Si", "8i", 0, 0, 0.1705], ["Si", "16n", 0.2459, 0, 0.4143]], "relaxed_in": "r²SCAN", "starting_structure": "a calculated one from the Open Quantum Materials Database"}, "ground_state": {"method": "r²SCAN", "program": "dft", "energy_above_hull_meV_per_atom": 27, "magnetic_order": "none"}, "notes_on_the_results": {"notes": ["The plasma frequency is 3.32 eV along a, 2.40 along c and 1.99 along b, with a root mean square of 2.63. On their own k-mesh, these sums have 0.40 states per eV and atom at the Fermi level.", "The resistivity times λ is 18.6 × 10⁻¹⁶ Ω m² along a, 33.6 along c and 45.1 along b, with a harmonic mean of 28.4.", "The remaining notes are on the crystal's structure and ground state.", "Another structure of this formula, one from OQMD in space group Fmmm too but with its atoms arranged differently, lies 16 meV per atom below the crystal."]}, "run_times": {"this_property": ["r²SCAN single point with band energies, 5 runs (12 atoms, 189 k-points): from 16 s (bands at 62 k-points) to 42 s (bands at 320 k-points) on 16 vCPUs, summing to 1.9 min.", "BoltzTraP2, band interpolation and Boltzmann transport, 3 runs (12 atoms, 4 bands): from 2 s (62 irreducible k-points) to 3 s (381 irreducible k-points) on 4 vCPUs (AMD EPYC), summing to 8 s.", "Together these used 31 vCPU-minutes."]}}